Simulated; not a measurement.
{"formula": "RbHoMgCl6", "space_group": "P-31c", "property": "refractive index and optical absorption", "method": {"name": "r²SCAN+rVV10 by independent particles, moved to HSE06's gap, without excitons, local fields, phonons or spin–orbit coupling", "program": "our DFT code", "known_error": "We have no test with 4f electrons held in the core, and in our tests on 54 other crystals with direct gaps over 1.2 eV, it missed the refractive index measured below the gap by 3% on average."}, "notes": ["The 4f electrons of Ho are held in the core, so every transition from or to them is missing, and the real crystal can absorb light below these onsets.", "The onsets rest on HSE06's gap, which is too narrow in such halides, and leave out excitons, which lower a real edge and so take back part of that error. In our tests on five, that gap lay from 1.5 eV under the measured edge of absorption to 0.3 above it.", "The remaining notes are on the crystal's structure and ground state.", "Ho is calculated as trivalent, with its 4f electrons held in the core, so their moment and levels are left out. Its PAW file is pslibrary's, regenerated with an added f projector that was set by agreement with VASP.", "The gap in r²SCAN+rVV10 is usually too narrow, but the 4f levels that are left out, above all Pr's and Tb's, can really lie inside a wide gap, and make the real one narrower still."], "values": {"refractive_index_at_long_wavelengths": 1.63, "electronic_permittivity": 2.66, "refractive_index_at_589_nm": 1.65, "refractive_index_at_589_nm_by_polarisation": {"across c": 1.65, "along c": 1.64}, "birefringence_at_long_wavelengths": 0.012, "birefringence_at_589_nm": 0.013, "abbe_number": 46, "onset_of_direct_absorption_at_1_per_μm_eV": 6.93, "onset_above_band_gap_eV": 0.05, "onset_of_direct_absorption_at_10_per_μm_eV": 7.02, "direct_absorption_at_589_nm_per_μm": 0, "efficiency_of_an_ideal_solar_cell_0.5_μm_thick_by_direct_absorption_percent": 0.0}, "structure": {"cell": {"a": 6.672, "c": 14.127}, "sites": [["Rb", "2b", 0, 0, 0], ["Ho", "2c", "1/3", "2/3", 0.25], ["Mg", "2d", "2/3", "1/3", 0.25], ["Cl", "12i", 0.0127, 0.3795, 0.6462]], "relaxed_in": "r²SCAN+rVV10", "starting_structure": "a calculated one from the Alexandria database"}, "ground_state": {"method": "r²SCAN+rVV10", "program": "our DFT code", "energy_above_hull_meV_per_atom": 26, "magnetic_order_without_4f_moments": "none"}, "notes_on_the_results": {"notes": ["Every transition is moved up by 0.88 eV, which makes the least direct gap 6.89 eV, as in HSE06. That is also its band gap, to within 0.02 eV.", "The transition across r²SCAN+rVV10's least direct gap, at Γ, is forbidden or nearly so: its Kane energy 2|p|²/m is under 0.01 eV. The first transition at that point whose mean Kane energy is 1 eV or more lies 0.05 eV higher.", "The polarisations' onsets lie close together: their spread, from where one reaches 1 per μm to where all do, is 0.04 eV.", "Up to 14 eV, the mean ε₂, smoothed by 0.1 eV, has peaks of 3.7 at 7.4 eV and 3.8 at 10.4 eV."]}, "run_times": {"this_property": ["Our DFT code, HSE06 single point with band energies (18 atoms, 12 k-points, bands at 4 k-points): 75 s on 16 vCPUs (Intel Xeon).", "Our DFT code, r²SCAN+rVV10 single point with independent-particle optics (18 atoms, 48 k-points, 186 bands, k·p interpolation between the k-points): 2.1 min on 4 vCPUs (Intel Xeon).", "Our DFT code, r²SCAN+rVV10 single point with independent-particle optics (18 atoms, 48 k-points, 1 k-point for the optics, 69 empty bands): 77 s on 4 vCPUs (Intel Xeon).", "Together these used 34 vCPU-minutes."]}}